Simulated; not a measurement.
{"formula": "Sc4MgGe4", "space_group": "Pnma", "property": "electric field gradients and quadrupole couplings", "method": {"name": "r²SCAN", "program": "dft", "known_error": "In our tests on 74 crystals, 83 quadrupole couplings of various elements lay typically 10% from the measured ones, and within 25% four times in five, though small ones can be far off."}, "notes": ["The gradients are for atoms at rest. Vzz is the tensor's principal value of largest size. A coupling is the size of eQVzz/h, for the isotope's tabulated quadrupole moment Q (Stone, IAEA, INDC(NDS)-0833, 2021). A site's number counts its element's sites in the structure's order."], "caution": "Some of these results are doubtful; see the notes after them.", "values": {"sites": {"Sc1": {"Vzz_1e21_V_per_m2": 1.04, "asymmetry": 0.14, "Vzz_axis": "at 72° to its shortest bond (to Ge)", "isotope": "45Sc", "quadrupole_coupling_size_MHz": 5.54, "highest_NQR_line_MHz": 1.19}, "Sc2": {"Vzz_1e21_V_per_m2": -0.9, "asymmetry": 0.48, "Vzz_axis": "at 79° to its shortest bond (to Ge)", "isotope": "45Sc", "quadrupole_coupling_size_MHz": 4.78, "highest_NQR_line_MHz": 1.0}, "Mg": {"Vzz_1e21_V_per_m2": -1.05, "asymmetry": 0.63, "isotope": "25Mg", "quadrupole_coupling_size_MHz": 5.08, "highest_NQR_line_MHz": 1.43}, "Ge1": {"Vzz_1e21_V_per_m2": 10.8, "asymmetry": 0.33, "isotope": "73Ge", "quadrupole_coupling_size_MHz": 51.2, "highest_NQR_line_MHz": 8.45}, "Ge2": {"Vzz_1e21_V_per_m2": 8.54, "asymmetry": 0.48, "isotope": "73Ge", "quadrupole_coupling_size_MHz": 40.5, "highest_NQR_line_MHz": 6.62}, "Ge3": {"Vzz_1e21_V_per_m2": -10.5, "asymmetry": 0.81, "isotope": "73Ge", "quadrupole_coupling_size_MHz": 49.7, "highest_NQR_line_MHz": 7.82}}}, "structure": {"cell": {"a": 6.83, "b": 13.877, "c": 7.304}, "sites": [["Sc", "8d", 0.0059, 0.093, 0.1813], ["Sc", "8d", 0.164, 0.1249, 0.6754], ["Mg", "4c", 0.3347, 0.25, 0.01], ["Ge", "4c", 0.2064, 0.25, 0.3608], ["Ge", "4c", 0.4658, 0.25, 0.6025], ["Ge", "8d", 0.1779, 0.5357, 0.4633]], "relaxed_in": "r²SCAN", "starting_structure": "a guess, made by putting other elements into another crystal's structure, and relaxing or resizing it with learned potentials"}, "ground_state": {"method": "r²SCAN", "program": "dft", "energy_above_hull_meV_per_atom": 0, "magnetic_order": "none"}, "notes_on_the_results": {"notes": ["At Mg, Ge1, Ge2 and Ge3, a coarser mesh of k-points may change the gradient by up to a quarter, or by 0.04 × 10²¹ V/m² where it is small.", "Where the asymmetry is near 1, Vzz's sign and axis say little."]}, "run_times": {"this_property": ["r²SCAN single point with electric field gradients, 2 runs (36 atoms): 43 s (72 k-points) and 52 s (144 k-points) on 16 vCPUs (Intel Xeon)."]}}